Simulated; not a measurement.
{"series": "Wet etching by HF, with 3 further water molecules: Ge(OH)₃ bound to a bridge or a halogen", "what_changes": "the group that leaves", "about": "These values are gathered from the members' own records, and the series may have further members that aren't given here. A pair of members is compared in the methods that have both. The methods disagree on it if two put it in opposite orders, each by more than any stated margin, and it's otherwise too close to tell if one is within that margin. Signs are counted likewise. A percentage is null where the mean size is within the margin. Agreement between methods doesn't show that they're right.", "quantities": [{"quantity": "the free-energy barrier at 25 °C, in kJ/mol, as the largest rise from the separate reactants, their complex or an intermediate", "methods_and_checks": ["Each cluster is a free molecule, whose name gives the bond that breaks after a dash, or as atoms 1 and 2 of its SMILES, and one step's rate isn't a film's etch rate. The functionals' values are def2-TZVPD single points by PySCF 2.15.1, in SMD water unless another continuum is named, on B3LYP-D4's structures, which a learned potential proposed, and with B3LYP-D4's vibrations. Any CCSD(T) is Psi4 1.11's DLPNO, with MP2's correction to the basis limit and ωB97M-V's solvation. The separate reactants are the cluster alone, and the etchant with its waters, each at 1 mol/L but for water, which is pure. Every method's barrier is along the path whose top is the lowest found by ωB97M-V, though it may start from a minimum beside that path, and every method's highest free energy is on that same path, which needn't be the lowest by the other methods. These calculations missed their check against measurements. ωB97M-V's barriers are 13 kJ/mol (17%) off on average for molecules in water, and order 49 of 53 clearly different pairs rightly, but its differences are about as far off as the measured ones are large. Against films' etch rates it's 27 kJ/mol (30%) off for Si, Ge and their compounds, and 44 (54%) too low for metals' oxides. It orders only 24 of 35 clear pairs of films rightly, and wrongly makes nitride faster than silica in dilute HF, and Ge slower than Si in H₂O₂."], "members": [{"member": "Ge(OH)₃–OH", "note": "Associative.", "ωB97M-V": 38.7, "PBE0-D3(BJ)": 38.9, "r²SCAN-D4": 28.3, "LC-ωPBE-D3(BJ)": 42.2, "CCSD(T)": 52.3, "ωB97M-V in C-PCM": 40.6}, {"member": "Ge(OH)₃–OGe(OH)₃", "note": "Associative.", "ωB97M-V": 32.7, "PBE0-D3(BJ)": 30.7, "r²SCAN-D4": 22.2, "LC-ωPBE-D3(BJ)": 35.5, "ωB97M-V in C-PCM": 34.0}, {"member": "Ge(OH)₃–OSi(OH)₃", "note": "Associative.", "ωB97M-V": 30.1, "PBE0-D3(BJ)": 28.3, "r²SCAN-D4": 23.3, "LC-ωPBE-D3(BJ)": 33.2, "ωB97M-V in C-PCM": 30.7}, {"member": "Ge(OH)₃–OGeH₃", "note": "Associative.", "ωB97M-V": 43.2, "PBE0-D3(BJ)": 44.9, "r²SCAN-D4": 33.1, "LC-ωPBE-D3(BJ)": 46.7, "ωB97M-V in C-PCM": 49.4}, {"member": "Ge(OH)₃–NHGeH₃", "note": "Associative.", "ωB97M-V": 41.6, "PBE0-D3(BJ)": 38.2, "r²SCAN-D4": 41.5, "LC-ωPBE-D3(BJ)": 42.3, "ωB97M-V in C-PCM": 43.4}, {"member": "Ge(OH)₃–SGeH₃", "note": "Associative.", "ωB97M-V": 70.2, "PBE0-D3(BJ)": 67.3, "r²SCAN-D4": 56.0, "LC-ωPBE-D3(BJ)": 70.2, "ωB97M-V in C-PCM": 63.6}, {"member": "Ge(OH)₃–F", "note": "Associative.", "ωB97M-V": 25.7, "PBE0-D3(BJ)": 26.4, "r²SCAN-D4": 27.0, "LC-ωPBE-D3(BJ)": 29.5, "CCSD(T)": 36.1, "ωB97M-V in C-PCM": 25.4}, {"member": "Ge(OH)₃–Cl", "note": "Associative.", "ωB97M-V": 32.8, "PBE0-D3(BJ)": 34.4, "r²SCAN-D4": 25.6, "LC-ωPBE-D3(BJ)": 37.1, "CCSD(T)": 45.8, "ωB97M-V in C-PCM": 35.6}], "agreement": {"margin": 4.0, "all methods": {"on_each_member's_sign": {"agree": 8, "disagree": 0}, "on_each_pair's_order": {"agree": 17, "disagree": 2, "too_close_to_tell": 9}}, "PBE0-D3(BJ) against ωB97M-V": {"on_each_member's_sign": {"agree": 8, "disagree": 0}, "on_each_pair's_order": {"agree": 21, "disagree": 0, "too_close_to_tell": 7}, "mean_difference": -0.738, "mean_absolute_difference_as_percent_of_the_mean_size": 4.5, "mean_absolute_difference_in_changes_between_members_as_percent_of_their_mean_size": 16.7}, "r²SCAN-D4 against ωB97M-V": {"on_each_member's_sign": {"agree": 8, "disagree": 0}, "on_each_pair's_order": {"agree": 18, "disagree": 1, "too_close_to_tell": 9}, "mean_difference": -7.25, "mean_absolute_difference_as_percent_of_the_mean_size": 19.2, "mean_absolute_difference_in_changes_between_members_as_percent_of_their_mean_size": 42.5}, "LC-ωPBE-D3(BJ) against ωB97M-V": {"on_each_member's_sign": {"agree": 8, "disagree": 0}, "on_each_pair's_order": {"agree": 22, "disagree": 0, "too_close_to_tell": 6}, "mean_difference": 2.71, "mean_absolute_difference_as_percent_of_the_mean_size": 6.9, "mean_absolute_difference_in_changes_between_members_as_percent_of_their_mean_size": 11.7}, "ωB97M-V in C-PCM against ωB97M-V": {"on_each_member's_sign": {"agree": 8, "disagree": 0}, "on_each_pair's_order": {"agree": 23, "disagree": 0, "too_close_to_tell": 5}, "mean_difference": 0.962, "mean_absolute_difference_as_percent_of_the_mean_size": 6.8, "mean_absolute_difference_in_changes_between_members_as_percent_of_their_mean_size": 26.7}, "CCSD(T) against ωB97M-V": {"on_each_member's_sign": {"agree": 3, "disagree": 0}, "on_each_pair's_order": {"agree": 3, "disagree": 0}, "mean_difference": 12.3, "mean_absolute_difference_as_percent_of_the_mean_size": 38.1, "mean_absolute_difference_in_changes_between_members_as_percent_of_their_mean_size": 24.6}}}, {"quantity": "the path's highest free energy above the separate reactants at 25 °C, in kJ/mol", "methods_and_checks": ["Each cluster is a free molecule, whose name gives the bond that breaks after a dash, or as atoms 1 and 2 of its SMILES, and one step's rate isn't a film's etch rate. The functionals' values are def2-TZVPD single points by PySCF 2.15.1, in SMD water unless another continuum is named, on B3LYP-D4's structures, which a learned potential proposed, and with B3LYP-D4's vibrations. Any CCSD(T) is Psi4 1.11's DLPNO, with MP2's correction to the basis limit and ωB97M-V's solvation. The separate reactants are the cluster alone, and the etchant with its waters, each at 1 mol/L but for water, which is pure. Every method's barrier is along the path whose top is the lowest found by ωB97M-V, though it may start from a minimum beside that path, and every method's highest free energy is on that same path, which needn't be the lowest by the other methods. These calculations missed their check against measurements. ωB97M-V's barriers are 13 kJ/mol (17%) off on average for molecules in water, and order 49 of 53 clearly different pairs rightly, but its differences are about as far off as the measured ones are large. Against films' etch rates it's 27 kJ/mol (30%) off for Si, Ge and their compounds, and 44 (54%) too low for metals' oxides. It orders only 24 of 35 clear pairs of films rightly, and wrongly makes nitride faster than silica in dilute HF, and Ge slower than Si in H₂O₂."], "members": [{"member": "Ge(OH)₃–OH", "ωB97M-V": 38.7, "PBE0-D3(BJ)": 38.9, "r²SCAN-D4": 28.3, "LC-ωPBE-D3(BJ)": 42.2, "CCSD(T)": 52.3, "ωB97M-V in C-PCM": 40.6}, {"member": "Ge(OH)₃–OGe(OH)₃", "ωB97M-V": 32.7, "PBE0-D3(BJ)": 30.7, "r²SCAN-D4": 22.2, "LC-ωPBE-D3(BJ)": 35.5, "ωB97M-V in C-PCM": 34.0}, {"member": "Ge(OH)₃–OSi(OH)₃", "ωB97M-V": 30.1, "PBE0-D3(BJ)": 28.3, "r²SCAN-D4": 19.7, "LC-ωPBE-D3(BJ)": 33.2, "ωB97M-V in C-PCM": 30.7}, {"member": "Ge(OH)₃–OGeH₃", "ωB97M-V": 43.2, "PBE0-D3(BJ)": 44.9, "r²SCAN-D4": 33.1, "LC-ωPBE-D3(BJ)": 46.7, "ωB97M-V in C-PCM": 49.4}, {"member": "Ge(OH)₃–NHGeH₃", "ωB97M-V": 12.6, "PBE0-D3(BJ)": 14.0, "r²SCAN-D4": 6.3, "LC-ωPBE-D3(BJ)": 15.3, "ωB97M-V in C-PCM": 24.1}, {"member": "Ge(OH)₃–SGeH₃", "ωB97M-V": 70.2, "PBE0-D3(BJ)": 67.3, "r²SCAN-D4": 56.0, "LC-ωPBE-D3(BJ)": 70.2, "ωB97M-V in C-PCM": 63.6}, {"member": "Ge(OH)₃–F", "ωB97M-V": 25.7, "PBE0-D3(BJ)": 26.4, "r²SCAN-D4": 17.5, "LC-ωPBE-D3(BJ)": 29.5, "CCSD(T)": 36.1, "ωB97M-V in C-PCM": 25.4}, {"member": "Ge(OH)₃–Cl", "ωB97M-V": 32.8, "PBE0-D3(BJ)": 34.4, "r²SCAN-D4": 25.6, "LC-ωPBE-D3(BJ)": 37.1, "CCSD(T)": 45.8, "ωB97M-V in C-PCM": 35.6}], "agreement": {"margin": 4.0, "all methods": {"on_each_member's_sign": {"agree": 8, "disagree": 0}, "on_each_pair's_order": {"agree": 22, "disagree": 0, "too_close_to_tell": 6}}, "PBE0-D3(BJ) against ωB97M-V": {"on_each_member's_sign": {"agree": 8, "disagree": 0}, "on_each_pair's_order": {"agree": 24, "disagree": 0, "too_close_to_tell": 4}, "mean_difference": -0.138, "mean_absolute_difference_as_percent_of_the_mean_size": 4.3, "mean_absolute_difference_in_changes_between_members_as_percent_of_their_mean_size": 11.7}, "r²SCAN-D4 against ωB97M-V": {"on_each_member's_sign": {"agree": 8, "disagree": 0}, "on_each_pair's_order": {"agree": 23, "disagree": 0, "too_close_to_tell": 5}, "mean_difference": -9.66, "mean_absolute_difference_as_percent_of_the_mean_size": 27.0, "mean_absolute_difference_in_changes_between_members_as_percent_of_their_mean_size": 15.2}, "LC-ωPBE-D3(BJ) against ωB97M-V": {"on_each_member's_sign": {"agree": 8, "disagree": 0}, "on_each_pair's_order": {"agree": 24, "disagree": 0, "too_close_to_tell": 4}, "mean_difference": 2.96, "mean_absolute_difference_as_percent_of_the_mean_size": 8.3, "mean_absolute_difference_in_changes_between_members_as_percent_of_their_mean_size": 7.4}, "ωB97M-V in C-PCM against ωB97M-V": {"on_each_member's_sign": {"agree": 8, "disagree": 0}, "on_each_pair's_order": {"agree": 24, "disagree": 0, "too_close_to_tell": 4}, "mean_difference": 2.17, "mean_absolute_difference_as_percent_of_the_mean_size": 10.9, "mean_absolute_difference_in_changes_between_members_as_percent_of_their_mean_size": 32.2}, "CCSD(T) against ωB97M-V": {"on_each_member's_sign": {"agree": 3, "disagree": 0}, "on_each_pair's_order": {"agree": 3, "disagree": 0}, "mean_difference": 12.3, "mean_absolute_difference_as_percent_of_the_mean_size": 38.1, "mean_absolute_difference_in_changes_between_members_as_percent_of_their_mean_size": 24.6}}}, {"quantity": "the free energy of the whole reaction with the neutral reagent, between separate molecules with no explicit water at 25 °C, in kJ/mol", "methods_and_checks": ["Each cluster is a free molecule, whose name gives the bond that breaks after a dash, or as atoms 1 and 2 of its SMILES, and one step's rate isn't a film's etch rate. The functionals' values are def2-TZVPD single points by PySCF 2.15.1, in SMD water unless another continuum is named, on B3LYP-D4's structures, which a learned potential proposed, and with B3LYP-D4's vibrations. Any CCSD(T) is Psi4 1.11's DLPNO, with MP2's correction to the basis limit and ωB97M-V's solvation. The separate reactants are the cluster alone, and the etchant with its waters, each at 1 mol/L but for water, which is pure.", "Against eight measured equilibria, ωB97M-V's net reactions are 28 kJ/mol (109%) too favourable for the four in which HF replaces a borate's OH, and 6 (47%) off on average for the rest.", "Against the NBS tables (Wagman et al., J. Phys. Chem. Ref. Data 11, Suppl. 2, 1982), ωB97M-V in SMD hydrates a lone HF 14 kJ/mol (43%) too weakly, and a water 4 kJ/mol (16%) too strongly, which by itself makes the side with HF too high."], "members": [{"member": "Ge(OH)₃–OH", "ωB97M-V": -21.9, "PBE0-D3(BJ)": -20.6, "r²SCAN-D4": -23.5, "LC-ωPBE-D3(BJ)": -21.7, "CCSD(T)": -18.6, "ωB97M-V in C-PCM": -19.1}, {"member": "Ge(OH)₃–OGe(OH)₃", "ωB97M-V": -29.3, "PBE0-D3(BJ)": -27.7, "r²SCAN-D4": -31.4, "LC-ωPBE-D3(BJ)": -28.6, "CCSD(T)": -25.0, "ωB97M-V in C-PCM": -22.6}, {"member": "Ge(OH)₃–OSi(OH)₃", "ωB97M-V": -26.5, "PBE0-D3(BJ)": -24.8, "r²SCAN-D4": -28.9, "LC-ωPBE-D3(BJ)": -25.0, "CCSD(T)": -22.8, "ωB97M-V in C-PCM": -19.1}, {"member": "Ge(OH)₃–OGeH₃", "ωB97M-V": -23.3, "PBE0-D3(BJ)": -22.5, "r²SCAN-D4": -26.0, "LC-ωPBE-D3(BJ)": -22.1, "CCSD(T)": -18.2, "ωB97M-V in C-PCM": -18.5}, {"member": "Ge(OH)₃–NHGeH₃", "ωB97M-V": -36.4, "PBE0-D3(BJ)": -34.4, "r²SCAN-D4": -42.7, "LC-ωPBE-D3(BJ)": -32.5, "CCSD(T)": -31.4, "ωB97M-V in C-PCM": -36.1}, {"member": "Ge(OH)₃–SGeH₃", "ωB97M-V": -20.0, "PBE0-D3(BJ)": -11.8, "r²SCAN-D4": -21.0, "LC-ωPBE-D3(BJ)": -17.7, "CCSD(T)": -15.1, "ωB97M-V in C-PCM": -20.7}, {"member": "Ge(OH)₃–Cl", "ωB97M-V": 4.4, "PBE0-D3(BJ)": 10.8, "r²SCAN-D4": 3.9, "LC-ωPBE-D3(BJ)": 3.2, "CCSD(T)": 6.5, "ωB97M-V in C-PCM": 2.9}], "agreement": {"margin": 4.0, "all methods": {"on_each_member's_sign": {"agree": 6, "disagree": 0, "too_close_to_tell": 1}, "on_each_pair's_order": {"agree": 11, "disagree": 0, "too_close_to_tell": 10}}, "PBE0-D3(BJ) against ωB97M-V": {"on_each_member's_sign": {"agree": 7, "disagree": 0}, "on_each_pair's_order": {"agree": 16, "disagree": 0, "too_close_to_tell": 5}, "mean_difference": 3.14, "mean_absolute_difference_as_percent_of_the_mean_size": 13.6, "mean_absolute_difference_in_changes_between_members_as_percent_of_their_mean_size": 22.5}, "r²SCAN-D4 against ωB97M-V": {"on_each_member's_sign": {"agree": 6, "disagree": 0, "too_close_to_tell": 1}, "on_each_pair's_order": {"agree": 16, "disagree": 0, "too_close_to_tell": 5}, "mean_difference": -2.37, "mean_absolute_difference_as_percent_of_the_mean_size": 10.3, "mean_absolute_difference_in_changes_between_members_as_percent_of_their_mean_size": 14.8}, "LC-ωPBE-D3(BJ) against ωB97M-V": {"on_each_member's_sign": {"agree": 6, "disagree": 0, "too_close_to_tell": 1}, "on_each_pair's_order": {"agree": 14, "disagree": 0, "too_close_to_tell": 7}, "mean_difference": 1.23, "mean_absolute_difference_as_percent_of_the_mean_size": 6.8, "mean_absolute_difference_in_changes_between_members_as_percent_of_their_mean_size": 13.9}, "CCSD(T) against ωB97M-V": {"on_each_member's_sign": {"agree": 7, "disagree": 0}, "on_each_pair's_order": {"agree": 16, "disagree": 0, "too_close_to_tell": 5}, "mean_difference": 4.06, "mean_absolute_difference_as_percent_of_the_mean_size": 17.6, "mean_absolute_difference_in_changes_between_members_as_percent_of_their_mean_size": 9.3}, "ωB97M-V in C-PCM against ωB97M-V": {"on_each_member's_sign": {"agree": 6, "disagree": 0, "too_close_to_tell": 1}, "on_each_pair's_order": {"agree": 12, "disagree": 0, "too_close_to_tell": 9}, "mean_difference": 2.83, "mean_absolute_difference_as_percent_of_the_mean_size": 15.0, "mean_absolute_difference_in_changes_between_members_as_percent_of_their_mean_size": 31.6}}}]}